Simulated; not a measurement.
{"subject": "A step of wet etching: the Ge–Ge bond of GeH₂(OH)–GeH₃, attacked in water by HF₂⁻, with 3 further water molecules", "context": "The cluster is a free molecule that stands for one site of germanium, with no lattice to hold it. The etchant is met in buffered and dilute HF. Clusters and etchants are crossed systematically, so this needn't be a workable etch, and one step's rate isn't a film's etch rate.", "cluster_smiles": "[OH][GeH2:1][GeH3:2]", "etchant_smiles": "[F-:3].F", "numbered_atoms": "1 is the centre, 2 leaves it, and 3 or an atom like it attacks. Protons on N, O, S and halogens are free to move, so the names are of the starting forms.", "total_charge": -1, "method": {"search": "A learned potential (OrbMol-v2), with a correction for the solvent that we fitted to DFT, searched at random for the complexes, intermediates and saddles, with protons passing directly or by way of the other molecules. It kept only paths on which the named etchant breaks the named bond, though a water may bind the centre too, and which leave the cluster's other bonds whole. So an attack by another of the molecules, on another bond or on a capping group may be faster. Most of that search ran on a quicker network that we taught to copy the potential, which then refined the lowest. All structures are closed shells, so no path by way of radicals, or of the solid's own electrons and holes, was searched.", "structures_and_vibrations": "B3LYP-D4 in PySCF, in a C-PCM continuum of water with SMD's radii (but at least 2 Å for metals), then converged the lowest candidates, followed each saddle downhill to both its ends by relaxations in short steps, and gave the vibrations, by differences of its forces. Its basis is def2-SVP on H to F, and def2-TZVP on heavier atoms without the main groups' f functions, with diffuse functions on N, chalcogens and halogens. Every structure, vibration and energy here is from DFT or beyond. ", "energies": "Final energies are single points by PySCF, in the def2-TZVPD basis with density fitting, in SMD's continuum of water at 25 °C, with SMD18's radii for Br and I and at least 2 Å for each metal. Elements past Kr have def2's scalar-relativistic core potentials, and there is no other relativity, no spin–orbit coupling and no counterpoise correction. The second continuum is C-PCM, with 1.2 times the van der Waals radii (1.32 Å for H, and at least 2.4 Å for metals) and no surface tensions. The values in a vacuum are on the same structures. There most ions with two or more negative charges don't bind their last electrons, which only the basis holds in. CCSD(T) is a composite estimate of its basis limit in a vacuum, with ωB97M-V's solvation energy added: Hartree–Fock in quadruple zeta, MP2's correlation extrapolated from triple and quadruple zeta (both by PySCF), and Psi4's DLPNO-CCSD(T) less its local MP2 in triple zeta, with its normal cut-offs, but for a tight one on pairs and looser ones on triples. The bases are jun-cc-pV(n+d)Z for H, B to F and Al to Cl, cc-pwCVnZ for the d block, and aug-cc-pwCVnZ less its highest diffuse shell for the heavier p block, with core potentials from Cu on. The d block's outer cores and the heavier p block's d shells are correlated, and other cores are frozen. On 14 small reactions of ours, the local approximation was 0.014 eV (0.6% of their mean size) from canonical CCSD(T) on average, and at most 0.04 eV (3%), and bound every complex a little too weakly.", "charges_and_bond_orders": "Charges, Wiberg's bond orders (both in intrinsic atomic orbitals) and frontier levels are ωB97M-V's in SMD. Atoms are numbered by their lines in that point's own structure, and angles are in degrees.", "free_energies": "A free energy adds to each method's energy the zero-point and thermal terms of a rigid rotor and harmonic oscillator, with Grimme's free-rotor entropy for soft modes, at 1 mol/L. Each state is the lowest arrangement that was found for it, with no symmetry number or entropy of conformers, so values are for one bond. Changes of conformer and of hydrogen bonds, the moves of protons away from an intermediate's centre or within the reactants' and products' complexes, and a metal's uptake of water are all taken to be fast.", "barriers_and_rates": "The barrier is the largest rise in free energy along the path, from the separate reactants, their complex, or any intermediate that is reached before that rise's top. B3LYP-D4, with estimated thermal terms, judges which minima off the path are so reached. But where such a minimum seemed deep enough to raise the barrier, and its way in lay within about 30 kJ/mol of that top, ωB97M-V at 25 °C settles it for all methods. Every method's barrier is along the path that is lowest by ωB97M-V, which needn't be its own lowest. Rates are Eyring's, with no tunnelling or recrossing. The continuum is that of pure water at 25 °C at every temperature, which is a rough stand-in for a hot or concentrated bath, and its own entropy is counted in the energy. Bringing molecules together costs a gas's entropy here, so a barrier from the separate reactants probably grows too fast with temperature, by roughly 15 kJ/mol in 100 K, and these rates give no reliable activation energy."}, "known_errors": "These calculations missed their check against measurements, in every method. On 31 measured rates of molecules in water, ωB97M-V's barriers are 13 kJ/mol (17%) off on average, which is over a hundredfold in rate. It orders 49 of 53 clearly different pairs of molecules' rates rightly, but its differences are about as far off as the measured ones are large. Against 19 etch rates of Si, Ge and their compounds, each taken as one site's barrier, it's 27 kJ/mol (30%) off, and orders only 16 of 21 clear pairs rightly, so it doesn't predict selectivities. Its 22 activation energies are 30 kJ/mol (51%) too low on average. No molecule tested an oxidation, fluoride's attack on Si, or any bond of Si or Ge but Si–O, and nothing tested HfO₂, ZrO₂, a low-k film or any III–V compound but AlN. For bonds of Ge, ωB97M-V rightly makes SiGe slower than Si in TMAH, but with a barrier 40 kJ/mol (46%) too high. That of Ge in H₂O₂ is 57 (83%) too high, which wrongly makes it slower than Si there, though it really etches far faster. In our own tests, three new searches in place of the one, with an earlier and less thorough way of following them up, moved 102 barriers by 4 kJ/mol (6%) on average, 13 of them by over 10, and by at most 26. Converging and vibrating the structures again in a triple-zeta basis on every atom moved 21 smaller cases' barriers by 1.2 kJ/mol (1.4%) on average, and by at most 4. The forces leave out the grid's response. Adding it, on a finer grid, moved 34 structures' free energies by 0.3 kJ/mol on average (0.4% of a typical barrier), and by at most 3.", "separate_reactants": {"about": "The zero of every level is the cluster alone at 1 mol/L, and the etchant together with its waters at 1 mol/L, each in the continuum. The etchant's waters are arranged as in a further search, for forms with fewer hydrogen bonds, whose softer vibrations lower the free energy. ", "cluster": {"centre": "Ge2", "centre's_charge": 0.71, "centre's_neighbours": [{"atoms": "Ge2–Ge3", "group": "GeH₃, which leaves", "length_ang": 2.438, "bond_order": 0.96, "charge": 0.25}, {"atoms": "Ge2–O1", "group": "OH", "length_ang": 1.837, "bond_order": 0.73, "charge": -0.9, "hydrogen_bonds_accepted": 0, "angle_from_the_leaving_atom": 110}, {"atoms": "Ge2–H5", "group": "H", "length_ang": 1.545, "bond_order": 0.93, "charge": -0.11, "angle_from_the_leaving_atom": 113}, {"atoms": "Ge2–H6", "group": "H", "length_ang": 1.539, "bond_order": 0.95, "charge": -0.1, "angle_from_the_leaving_atom": 114}], "highest_filled_eV": -9.608, "lowest_empty_eV": 1.107}, "etchant_with_its_waters": {"molecules": "HF₂⁻ + 3 H₂O", "highest_filled_eV": -11.33, "imaginary_modes_counted_as_real_per_cm": ["52i"]}}, "mechanism": "direct: no adduct of the new group was found to lie on the path", "lowest_path_found": [{"point": "the reactants' complex", "molecules": "Ge₂H₆O + HF₂⁻ + 3 H₂O", "free_energy_at_25_C_kJ_per_mol": {"ωB97M-V": 32.4, "PBE0-D3(BJ)": 27.2, "r²SCAN-D4": 23.7, "LC-ωPBE-D3(BJ)": 34.8, "ωB97M-V in C-PCM": 26.5}, "energy_without_thermal_terms_by_ωB97M-V_kJ_per_mol": -33.7, "centre": "Ge2", "centre's_charge": 0.7, "centre's_neighbours": [{"atoms": "Ge2–Ge3", "group": "GeH₃, which leaves", "length_ang": 2.436, "bond_order": 0.97, "charge": 0.25}, {"atoms": "Ge2–O1", "group": "OH", "length_ang": 1.836, "bond_order": 0.72, "charge": -0.83, "hydrogen_bonds_accepted": 2, "angle_from_the_leaving_atom": 108}, {"atoms": "Ge2–H10", "group": "H", "length_ang": 1.543, "bond_order": 0.94, "charge": -0.1, "angle_from_the_leaving_atom": 114}, {"atoms": "Ge2–H11", "group": "H", "length_ang": 1.539, "bond_order": 0.95, "charge": -0.09, "angle_from_the_leaving_atom": 114}]}, {"point": "saddle 1", "what": "Between the two ends of its descents, Ge2–F4 forms and Ge2–Ge3 breaks.", "unstable_mode_per_cm": "28i", "that_mode_mostly_changes": ["Ge2–Ge3"], "free_energy_at_25_C_kJ_per_mol": {"ωB97M-V": 132.1, "PBE0-D3(BJ)": 135.6, "r²SCAN-D4": 125.6, "LC-ωPBE-D3(BJ)": 155.1, "ωB97M-V in C-PCM": 127.5}, "energy_without_thermal_terms_by_ωB97M-V_kJ_per_mol": 61.8, "centre": "Ge2", "centre's_charge": 1.17, "centre's_neighbours": [{"atoms": "Ge2–Ge3", "group": "GeH₃, which leaves", "length_ang": 3.441, "bond_order": 0.13, "charge": -0.39}, {"atoms": "Ge2–O1", "group": "OH", "length_ang": 1.786, "bond_order": 0.81, "charge": -0.89, "hydrogen_bonds_accepted": 0, "angle_from_the_leaving_atom": 86}, {"atoms": "Ge2–F4", "group": "F", "length_ang": 1.839, "bond_order": 0.53, "charge": -0.61, "hydrogen_bonds_accepted": 1, "angle_from_the_leaving_atom": 173}, {"atoms": "Ge2–H10", "group": "H", "length_ang": 1.523, "bond_order": 0.92, "charge": -0.08, "angle_from_the_leaving_atom": 77}, {"atoms": "Ge2–H11", "group": "H", "length_ang": 1.517, "bond_order": 0.9, "charge": -0.1, "angle_from_the_leaving_atom": 75}]}, {"point": "intermediate 1", "what": "an intermediate with the bond broken and a new group on the centre", "molecules": "GeH₃OF + GeH₃⁻ + HF + 3 H₂O", "free_energy_at_25_C_kJ_per_mol": {"ωB97M-V": 126.2, "PBE0-D3(BJ)": 125.1, "r²SCAN-D4": 117.3, "LC-ωPBE-D3(BJ)": 146.5, "ωB97M-V in C-PCM": 117.0}, "energy_without_thermal_terms_by_ωB97M-V_kJ_per_mol": 58.5, "centre": "Ge2", "centre's_charge": 1.23, "centre's_neighbours": [{"atoms": "Ge2–Ge3", "group": "GeH₃, which leaves", "length_ang": 3.817, "bond_order": 0.04, "charge": -0.38}, {"atoms": "Ge2–O1", "group": "OH", "length_ang": 1.791, "bond_order": 0.79, "charge": -0.86, "hydrogen_bonds_accepted": 1, "angle_from_the_leaving_atom": 91}, {"atoms": "Ge2–F4", "group": "F", "length_ang": 1.803, "bond_order": 0.59, "charge": -0.61, "hydrogen_bonds_accepted": 0, "angle_from_the_leaving_atom": 164}, {"atoms": "Ge2–H10", "group": "H", "length_ang": 1.523, "bond_order": 0.92, "charge": -0.09, "angle_from_the_leaving_atom": 78}, {"atoms": "Ge2–H11", "group": "H", "length_ang": 1.525, "bond_order": 0.91, "charge": -0.1, "angle_from_the_leaving_atom": 62}]}, {"point": "saddle 2", "what": "Between the two ends of its descents, H16 moves from O6 to Ge3.", "unstable_mode_per_cm": "964i", "that_mode_mostly_changes": ["O6–H16", "Ge3–H16"], "free_energy_at_25_C_kJ_per_mol": {"ωB97M-V": 132.0, "PBE0-D3(BJ)": 128.9, "r²SCAN-D4": 112.4, "LC-ωPBE-D3(BJ)": 145.6, "ωB97M-V in C-PCM": 127.7}, "energy_without_thermal_terms_by_ωB97M-V_kJ_per_mol": 66.2, "centre": "Ge2", "centre's_charge": 1.22, "centre's_neighbours": [{"atoms": "Ge2–Ge3", "group": "GeH₃, which leaves", "length_ang": 3.977, "bond_order": 0, "charge": -0.18}, {"atoms": "Ge2–O1", "group": "OH", "length_ang": 1.775, "bond_order": 0.84, "charge": -0.9, "hydrogen_bonds_accepted": 0, "angle_from_the_leaving_atom": 74}, {"atoms": "Ge2–F4", "group": "F", "length_ang": 1.819, "bond_order": 0.56, "charge": -0.6, "hydrogen_bonds_accepted": 1, "angle_from_the_leaving_atom": 153}, {"atoms": "Ge2–H10", "group": "H", "length_ang": 1.524, "bond_order": 0.9, "charge": -0.11, "angle_from_the_leaving_atom": 58}, {"atoms": "Ge2–H11", "group": "H", "length_ang": 1.525, "bond_order": 0.93, "charge": -0.08, "angle_from_the_leaving_atom": 101}], "other_changing_bonds": [{"atoms": "Ge3–H16", "length_ang": 1.917, "bond_order": 0.48}, {"atoms": "O6–H16", "length_ang": 1.191, "bond_order": 0.44}]}, {"point": "the products' complex", "molecules": "GeH₃OF₂⁻ + GeH₄ + 3 H₂O", "free_energy_at_25_C_kJ_per_mol": {"ωB97M-V": 8.6, "PBE0-D3(BJ)": 28.2, "r²SCAN-D4": 9.5, "LC-ωPBE-D3(BJ)": 19.6, "ωB97M-V in C-PCM": 5.4}, "energy_without_thermal_terms_by_ωB97M-V_kJ_per_mol": -59.0, "centre": "Ge2", "centre's_charge": 1.23, "centre's_neighbours": [{"atoms": "Ge2–Ge3", "group": "GeH₄, which leaves", "length_ang": 4.22, "bond_order": 0, "charge": 0.38}, {"atoms": "Ge2–O1", "group": "OH", "length_ang": 1.82, "bond_order": 0.71, "charge": -0.85, "hydrogen_bonds_accepted": 1}, {"atoms": "Ge2–F4", "group": "F", "length_ang": 1.942, "bond_order": 0.4, "charge": -0.65, "hydrogen_bonds_accepted": 1}, {"atoms": "Ge2–F5", "group": "F", "length_ang": 1.964, "bond_order": 0.39, "charge": -0.66, "hydrogen_bonds_accepted": 1}, {"atoms": "Ge2–H10", "group": "H", "length_ang": 1.529, "bond_order": 0.89, "charge": -0.14}, {"atoms": "Ge2–H11", "group": "H", "length_ang": 1.53, "bond_order": 0.9, "charge": -0.13}]}], "barrier": {"at_25_C_kJ_per_mol": {"ωB97M-V": 132.1, "PBE0-D3(BJ)": 135.6, "r²SCAN-D4": 125.6, "LC-ωPBE-D3(BJ)": 155.1, "ωB97M-V in C-PCM": 127.7}, "range_over_the_methods_kJ_per_mol": 29.5, "that_range_as_percent_of_ωB97M-V's_barrier": 22, "by_ωB97M-V_it_runs": "from the separate reactants to saddle 1", "its_parts_by_ωB97M-V_kJ_per_mol": {"energy_in_a_vacuum": 12.2, "the_continuum": 49.6, "zero_point_energy": 9.4, "thermal_enthalpy": -5.6, "minus_T_times_entropy": 66.6}, "the_same_rise_by_the_structures'_B3LYP-D4_kJ_per_mol": 150.2}, "rates": [{"celsius": 25, "barrier_by_ωB97M-V_kJ_per_mol": 132.1, "log10_of_the_rate_per_second_with_1_mol_per_L_of_etchant": {"ωB97M-V": -10.4, "PBE0-D3(BJ)": -11.0, "r²SCAN-D4": -9.2, "LC-ωPBE-D3(BJ)": -14.4, "ωB97M-V in C-PCM": -9.6}, "log10_of_the_dilute_rate_constant_from_the_separate_reactants_by_ωB97M-V_L_per_mol_s": -10.4}, {"celsius": 80, "barrier_by_ωB97M-V_kJ_per_mol": 144.4, "log10_of_the_rate_per_second_with_1_mol_per_L_of_etchant": {"ωB97M-V": -8.5, "PBE0-D3(BJ)": -8.9, "r²SCAN-D4": -7.4, "LC-ωPBE-D3(BJ)": -11.8, "ωB97M-V in C-PCM": -7.8}}], "another_path": {"mechanism": "associative: the centre takes a new group, and the bond breaks afterwards", "points": ["the reactants' complex", {"point": "saddle 3", "what": "Between the two ends of its descents, Ge2–F4 forms, H15 moves from O8 to F5 and H21 moves from F4 to O8.", "unstable_mode_per_cm": "301i", "that_mode_mostly_changes": ["F5–H15", "F4–H21", "O8–H15", "O8–H21"], "free_energy_at_25_C_kJ_per_mol": {"ωB97M-V": 54.4, "PBE0-D3(BJ)": 51.8, "r²SCAN-D4": 43.7, "LC-ωPBE-D3(BJ)": 54.6, "ωB97M-V in C-PCM": 48.0}, "energy_without_thermal_terms_by_ωB97M-V_kJ_per_mol": -4.6, "centre": "Ge2", "centre's_charge": 0.68, "centre's_neighbours": [{"atoms": "Ge2–Ge3", "group": "GeH₃, which leaves", "length_ang": 2.425, "bond_order": 0.98, "charge": 0.27}, {"atoms": "Ge2–O1", "group": "OH", "length_ang": 1.886, "bond_order": 0.63, "charge": -0.87, "hydrogen_bonds_accepted": 1, "angle_from_the_leaving_atom": 100}, {"atoms": "Ge2–F4", "group": "F", "length_ang": 2.567, "bond_order": 0.11, "charge": -0.68, "hydrogen_bonds_accepted": 1, "angle_from_the_leaving_atom": 78}, {"atoms": "Ge2–H10", "group": "H", "length_ang": 1.538, "bond_order": 0.94, "charge": -0.1, "angle_from_the_leaving_atom": 117}, {"atoms": "Ge2–H11", "group": "H", "length_ang": 1.537, "bond_order": 0.93, "charge": -0.11, "angle_from_the_leaving_atom": 118}], "other_changing_bonds": [{"atoms": "F4–H21", "length_ang": 1.237, "bond_order": 0.33}, {"atoms": "F5–H15", "length_ang": 1.195, "bond_order": 0.36}, {"atoms": "O8–H15", "length_ang": 1.157, "bond_order": 0.48}, {"atoms": "O8–H21", "length_ang": 1.125, "bond_order": 0.51}]}, {"point": "intermediate 2", "what": "an adduct", "molecules": "Ge₂H₆OF⁻ + HF + 3 H₂O", "free_energy_at_25_C_kJ_per_mol": {"ωB97M-V": 47.3, "PBE0-D3(BJ)": 48.5, "r²SCAN-D4": 41.4, "LC-ωPBE-D3(BJ)": 52.0, "ωB97M-V in C-PCM": 41.6}, "energy_without_thermal_terms_by_ωB97M-V_kJ_per_mol": -19.1, "centre": "Ge2", "centre's_charge": 0.7, "centre's_neighbours": [{"atoms": "Ge2–Ge3", "group": "GeH₃, which leaves", "length_ang": 2.432, "bond_order": 0.97, "charge": 0.25}, {"atoms": "Ge2–O1", "group": "OH", "length_ang": 2.001, "bond_order": 0.48, "charge": -0.82, "hydrogen_bonds_accepted": 1, "angle_from_the_leaving_atom": 97}, {"atoms": "Ge2–F4", "group": "F", "length_ang": 2.154, "bond_order": 0.26, "charge": -0.65, "hydrogen_bonds_accepted": 2, "angle_from_the_leaving_atom": 87}, {"atoms": "Ge2–H10", "group": "H", "length_ang": 1.533, "bond_order": 0.94, "charge": -0.1, "angle_from_the_leaving_atom": 120}, {"atoms": "Ge2–H11", "group": "H", "length_ang": 1.535, "bond_order": 0.94, "charge": -0.1, "angle_from_the_leaving_atom": 120}]}, {"point": "saddle 4", "what": "Between the two ends of its descents, Ge2–Ge3 breaks.", "unstable_mode_per_cm": "45i", "that_mode_mostly_changes": ["Ge2–Ge3"], "free_energy_at_25_C_kJ_per_mol": {"ωB97M-V": 133.6, "PBE0-D3(BJ)": 131.6, "r²SCAN-D4": 125.0, "LC-ωPBE-D3(BJ)": 153.9, "ωB97M-V in C-PCM": 123.4}, "energy_without_thermal_terms_by_ωB97M-V_kJ_per_mol": 62.6, "centre": "Ge2", "centre's_charge": 1.17, "centre's_neighbours": [{"atoms": "Ge2–Ge3", "group": "GeH₃, which leaves", "length_ang": 3.298, "bond_order": 0.19, "charge": -0.36}, {"atoms": "Ge2–O1", "group": "OH", "length_ang": 1.803, "bond_order": 0.76, "charge": -0.86, "hydrogen_bonds_accepted": 1, "angle_from_the_leaving_atom": 89}, {"atoms": "Ge2–F5", "group": "F", "length_ang": 1.827, "bond_order": 0.54, "charge": -0.63, "hydrogen_bonds_accepted": 0, "angle_from_the_leaving_atom": 169}, {"atoms": "Ge2–H10", "group": "H", "length_ang": 1.524, "bond_order": 0.91, "charge": -0.1, "angle_from_the_leaving_atom": 69}, {"atoms": "Ge2–H11", "group": "H", "length_ang": 1.524, "bond_order": 0.91, "charge": -0.09, "angle_from_the_leaving_atom": 84}]}, "intermediate 1", "saddle 2", "the products' complex"], "barrier_at_25_C_kJ_per_mol": {"ωB97M-V": 133.6, "PBE0-D3(BJ)": 131.6, "r²SCAN-D4": 125.0, "LC-ωPBE-D3(BJ)": 153.9, "ωB97M-V in C-PCM": 127.7}}, "other_minima": [{"point": "intermediate 3", "what": "an adduct", "molecules": "Ge₂H₇OF + F⁻ + 3 H₂O", "free_energy_at_25_C_kJ_per_mol": {"ωB97M-V": 32.0, "PBE0-D3(BJ)": 35.1, "r²SCAN-D4": 29.2, "LC-ωPBE-D3(BJ)": 37.8, "ωB97M-V in C-PCM": 30.9}, "energy_without_thermal_terms_by_ωB97M-V_kJ_per_mol": -45.2, "centre": "Ge2", "centre's_charge": 0.73, "centre's_neighbours": [{"atoms": "Ge2–Ge3", "group": "GeH₃, which leaves", "length_ang": 2.434, "bond_order": 0.97, "charge": 0.25}, {"atoms": "Ge2–O1", "group": "OH₂", "length_ang": 2.356, "bond_order": 0.23, "charge": -0.77, "hydrogen_bonds_accepted": 0, "angle_from_the_leaving_atom": 88}, {"atoms": "Ge2–F4", "group": "F", "length_ang": 1.894, "bond_order": 0.46, "charge": -0.68, "hydrogen_bonds_accepted": 0, "angle_from_the_leaving_atom": 97}, {"atoms": "Ge2–H10", "group": "H", "length_ang": 1.535, "bond_order": 0.94, "charge": -0.1, "angle_from_the_leaving_atom": 120}, {"atoms": "Ge2–H11", "group": "H", "length_ang": 1.535, "bond_order": 0.93, "charge": -0.1, "angle_from_the_leaving_atom": 120}]}], "net_reaction": {"about": "That bond's reaction with the neutral reagent, between separate molecules in the continuum with no explicit water, each at 1 mol/L but for water, which is pure. Against eight measured equilibria, ωB97M-V's net reactions are 28 kJ/mol (109%) too favourable for the four in which HF replaces a borate's OH, and 6 (47%) off on average for the rest. Against the NBS tables (Wagman et al., J. Phys. Chem. Ref. Data 11, Suppl. 2, 1982), ωB97M-V in SMD hydrates a lone HF 14 kJ/mol (43%) too weakly, and a water 4 kJ/mol (16%) too strongly, which by itself makes the side with HF too high.", "smiles": "F + [OH][GeH2][GeH3] >> [GeH4] + [OH][GeH2][F]", "free_energy_at_25_C_kJ_per_mol": {"ωB97M-V": -50.5, "PBE0-D3(BJ)": -36.7, "r²SCAN-D4": -49.8, "LC-ωPBE-D3(BJ)": -46.8, "CCSD(T)": -41.9, "ωB97M-V in C-PCM": -48.2}, "energy_without_thermal_terms_by_ωB97M-V_kJ_per_mol": -43.4}, "other_saddles_or_held_points": {"about": "These are the structures' own B3LYP-D4 energies, with no thermal terms, above the reactants' complex. None is on the paths above.", "list": [{"between": ["the reactants' complex", "an adduct"], "is_a_saddle": false, "energy_kJ_per_mol": 35.0, "changing_bonds_ang": ["Ge–O 3.46"]}, {"between": ["the reactants' complex", "intermediate 3"], "is_a_saddle": false, "energy_kJ_per_mol": 36.9, "changing_bonds_ang": ["Ge–F 3.37"]}, {"between": ["intermediate 3", "intermediate 1"], "is_a_saddle": true, "energy_kJ_per_mol": 144.1, "changing_bonds_ang": ["O–H 1.36", "Ge–Ge 3.69", "F–H 1.04"]}]}, "starts_in_the_search": 9031, "doubts": ["Some of these results are doubtful; see the notes after them."], "series": ["Ge–GeH₃, with H or OH on the centre, in which what changes is the number of OH groups on the centre", "MH₂(OH)–M′H₃, in which what changes is the elements M and M′", "GeH₂(OH)–GeH₃ with each etchant"], "structures_ang": {"the separate cluster": ["O 1.021 1.671 0.957", "Ge -0.526 0.808 0.470", "Ge 0.019 -1.160 -0.861", "H 1.632 1.067 1.407", "H -1.287 0.465 1.771", "H -1.271 1.908 -0.305", "H 0.928 -2.103 -0.048", "H -1.270 -1.915 -1.242", "H 0.755 -0.741 -2.148"], "the reactants' complex": ["O 0.110 -0.439 0.851", "Ge -1.056 -1.815 1.193", "Ge -2.785 -1.761 -0.521", "F -0.952 1.970 0.866", "F 0.532 3.416 -0.100", "O 2.735 0.324 1.395", "O 1.072 -0.432 -1.708", "O 2.550 1.843 -1.018", "H -0.331 0.451 0.882", "H -1.589 -1.608 2.627", "H -0.141 -3.051 1.130", "H -2.133 -1.835 -1.915", "H -3.586 -0.448 -0.416", "H -3.751 -2.950 -0.355", "H -0.199 2.716 0.374", "H 1.824 -0.038 1.316", "H 2.806 0.897 0.602", "H 0.314 -0.311 -2.299", "H 0.681 -0.478 -0.799", "H 2.048 1.084 -1.391", "H 1.851 2.464 -0.715"], "saddle 1": ["O 0.940 -0.568 1.720", "Ge -0.240 -1.564 0.823", "Ge 2.100 -1.630 -1.699", "F -1.640 -1.543 2.016", "F -2.009 1.202 -1.578", "O 0.386 1.374 -1.342", "O 0.120 2.021 1.299", "O -2.494 1.204 1.208", "H 0.738 0.394 1.636", "H 0.234 -3.012 0.838", "H -0.940 -0.933 -0.366", "H 1.630 -2.995 -2.388", "H 2.983 -1.147 -2.943", "H 3.327 -2.285 -0.910", "H -0.983 1.247 -1.511", "H 0.455 1.669 -0.400", "H 0.830 0.485 -1.375", "H -0.854 1.857 1.380", "H 0.317 2.823 1.806", "H -2.470 1.108 0.235", "H -2.429 0.294 1.551"], "intermediate 1": ["O -0.676 1.795 0.644", "Ge -0.579 2.209 -1.095", "Ge -0.469 -1.488 -2.040", "F -0.348 3.997 -1.073", "F -0.620 -1.981 2.338", "O 1.756 -1.458 1.017", "O 1.777 1.220 1.570", "O -1.909 -0.618 0.858", "H 0.228 1.620 1.031", "H -1.954 2.008 -1.717", "H 0.693 1.678 -1.748", "H 1.094 -1.643 -1.690", "H -0.202 -0.703 -3.406", "H -0.575 -2.929 -2.726", "H -1.530 0.300 0.893", "H 1.510 -1.529 0.074", "H 0.948 -1.732 1.500", "H 1.825 0.244 1.396", "H 1.871 1.310 2.531", "H -1.203 -1.380 1.704", "H -1.636 -0.920 -0.060"], "saddle 2": ["O 0.926 -1.666 -1.165", "Ge 1.531 -0.020 -1.444", "Ge 1.537 -0.570 2.495", "F 0.746 0.449 -3.016", "F -1.582 -1.635 -0.507", "O -1.393 -0.220 1.520", "O -1.667 2.083 0.165", "O -1.995 0.485 -2.043", "H -0.038 -1.680 -0.896", "H 0.988 1.028 -0.479", "H 3.020 -0.102 -1.759", "H 2.671 -0.353 1.413", "H 2.128 0.343 3.644", "H 2.003 -1.977 3.045", "H -1.485 -0.852 0.709", "H -0.273 -0.339 1.910", "H -1.465 0.697 1.121", "H -1.776 1.606 -0.699", "H -0.810 2.531 0.094", "H -1.877 -0.353 -1.524", "H -1.188 0.547 -2.585"], "the products' complex": ["O -0.071 -1.344 0.629", "Ge 1.408 -1.405 -0.430", "Ge -0.189 2.424 0.344", "F 0.257 -1.978 -1.886", "F 2.528 -0.830 1.077", "O 0.950 -0.154 3.093", "O -2.639 -0.764 -0.222", "O -1.621 -0.366 -2.862", "H 0.129 -0.964 1.508", "H 1.776 -0.132 -1.195", "H 2.153 -2.740 -0.478", "H 1.270 2.132 0.731", "H -1.132 1.842 1.411", "H -0.497 1.793 -1.023", "H -0.396 3.948 0.261", "H 1.684 -0.300 2.451", "H 0.733 0.786 3.009", "H -2.459 -0.567 -1.165", "H -1.741 -0.971 0.128", "H -0.883 -0.942 -2.547", "H -1.258 0.533 -2.832"], "saddle 3": ["O -0.685 -2.585 -0.361", "Ge 0.436 -1.238 -1.059", "Ge -1.200 0.489 -1.527", "F 1.910 0.624 -2.033", "F 1.445 1.551 1.729", "O -1.137 1.000 2.245", "O -1.775 -1.712 1.948", "O 2.174 2.291 -0.381", "H -0.194 -3.409 -0.214", "H 1.071 -1.942 -2.271", "H 1.434 -1.011 0.087", "H -0.794 1.837 -0.910", "H -1.330 0.669 -3.054", "H -2.582 0.084 -0.970", "H 1.801 1.925 0.651", "H -0.188 1.151 2.029", "H -1.295 0.039 2.120", "H -1.386 -2.235 2.665", "H -1.371 -2.079 1.116", "H 1.627 3.049 -0.639", "H 2.040 1.501 -1.171"], "intermediate 2": ["O 2.585 -1.805 0.181", "Ge 0.900 -0.836 0.659", "Ge -0.636 -2.325 -0.498", "F -0.811 0.356 1.195", "F 3.031 -1.951 -2.141", "O -1.047 3.554 -0.834", "O -0.028 2.819 1.700", "O -2.261 1.008 -0.912", "H 2.593 -2.702 0.551", "H 1.414 0.435 -0.028", "H 1.124 -0.974 2.171", "H 0.025 -3.700 -0.732", "H -1.930 -2.530 0.314", "H -1.017 -1.734 -1.872", "H 2.826 -1.899 -1.089", "H -0.654 3.421 0.057", "H -1.503 2.699 -0.997", "H -0.332 1.882 1.576", "H -0.559 3.160 2.435", "H -1.736 0.722 -0.120", "H -1.983 0.403 -1.617"], "saddle 4": ["O 1.905 -0.029 -0.199", "Ge 2.130 -1.339 1.018", "Ge -1.097 -1.180 1.685", "F -1.203 3.031 -0.718", "F 3.856 -1.754 0.587", "O 0.488 1.885 1.148", "O -0.162 -0.745 -1.860", "O -1.232 1.556 -2.617", "H 1.482 0.764 0.219", "H 1.437 -2.639 0.624", "H 2.279 -0.846 2.452", "H -2.493 -0.606 2.209", "H -1.692 -1.741 0.303", "H -1.204 -2.575 2.454", "H -0.002 1.102 1.489", "H -0.134 2.311 0.522", "H 0.628 -0.490 -1.320", "H -0.761 -1.148 -1.204", "H -0.852 0.664 -2.346", "H -1.235 2.399 -1.531", "H -2.138 1.380 -2.917"], "intermediate 3": ["O 1.354 0.721 -0.577", "Ge 0.387 1.946 1.188", "Ge -1.728 0.847 0.696", "F -0.223 3.005 2.635", "F 1.467 -1.781 0.024", "O -0.225 -2.275 -1.859", "O 0.711 -1.795 2.515", "O -0.363 0.316 -2.739", "H 0.771 0.710 -1.372", "H 0.844 3.129 0.324", "H 1.475 1.216 1.986", "H -1.536 -0.658 0.446", "H -2.361 1.475 -0.564", "H -2.702 1.040 1.877", "H 0.677 -0.859 2.762", "H 0.197 -2.879 -2.488", "H 0.447 -2.144 -1.125", "H 1.432 -0.246 -0.322", "H 0.994 -1.787 1.559", "H -0.386 -0.643 -2.490", "H -1.230 0.662 -2.476"]}, "notes_on_the_results": {"doubts": ["For saddle 1: the surface is so flat that the vibrations don't confirm it as a saddle."]}, "run_times": ["search by a learned potential (OrbMol-v2) plus a model of solvation, 2 runs (12 to 21 atoms): 333 to 1,342 s each on 16 vCPUs (AMD EPYC).", "convergence of saddles, with the descents to their ends, by B3LYP-D4 in C-PCM water, in PySCF, 10 runs (21 atoms): 46 to 775 s each on 8 vCPUs (AMD EPYC, Intel Xeon).", "relaxation of the lowest candidates by B3LYP-D4 in C-PCM water, in PySCF, 6 runs (21 atoms): 35 to 391 s each on 8 vCPUs (AMD EPYC, Intel Xeon).", "vibrations by B3LYP-D4 in C-PCM water, in PySCF, 9 runs (21 atoms): 349 to 550 s each on 16 vCPUs (AMD EPYC, Intel Xeon).", "search by a learned potential (OrbMol-v2) plus a model of solvation, 4 runs (2 to 9 atoms): 11 to 26 s each on 4 vCPUs (AMD EPYC).", "relaxation of the lowest candidates by B3LYP-D4 in C-PCM water, in PySCF, 5 runs (2 to 12 atoms): 12 to 105 s each on 4 vCPUs (AMD EPYC).", "vibrations by B3LYP-D4 in C-PCM water, in PySCF, 5 runs (2 to 12 atoms): 7 to 189 s each on 4 vCPUs (AMD EPYC).", "def2-TZVPD single points in PySCF, in four functionals in SMD water, and in ωB97M-V also in C-PCM and a vacuum, 14 runs (2 to 21 atoms): 11 to 756 s each on 4 vCPUs (AMD EPYC, Intel Xeon)."]}